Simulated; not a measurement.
{"formula": "LiPbPuCl6", "space_group": "P-31c", "property": "magnetic ordering temperature, exchange couplings and magnons", "method": {"name": "r²SCAN+U (U = 1 eV on Pu) fit to collinear orders' energies, with a classical Monte Carlo", "program": "The DFT code and UppASD 6.0.2", "known_error": "Our tests had too few crystals with such spins to give its error."}, "notes": ["These values belong to the calculated collinear order, which may well not be the real one, and another order would have others.", "The couplings are from the energies of collinear orders, with the relaxed crystal held. 9 runs were made, in cells of up to 36 atoms. The k-meshes have 12 to 32 points. The order's distortion, which is averaged out of the structure, is left out of these runs too. It lowers the calculated order, so the model can understate that order's stability and its ordering temperature.", "The Curie–Weiss temperature is much rougher than an ordering temperature, and can have the wrong sign where couplings compete.", "With the same couplings, quantum spins S would have mean-field and Curie–Weiss temperatures (S + 1)/S times as large as these classical ones.", "With a U the couplings and magnons may still be too strong. Classical spins order too low, which can hide that in the temperature.", "The remaining notes are on the crystal's structure and ground state.", "Without spin–orbit coupling, the gap in r²SCAN+U of a compound of Pb, Bi or Po can be far wider than the real one, as it is in PbTe and Bi₂Te₃.", "With spin–orbit coupling a gap in r²SCAN+U is usually too narrow, so it needn't be nearer the real one than the gap without.", "r²SCAN+U can choose the wrong magnetic order, or give one to a crystal that really has none."], "caution": "Some of these results are doubtful; see the notes after them.", "values": {"curie_temperature_K": null}, "structure": {"cell": {"a": 6.82, "c": 12.508}, "sites": [["Li", "2c", "1/3", "2/3", 0.25], ["Pb", "2b", 0, 0, 0], ["Pu", "2d", "2/3", "1/3", 0.25], ["Cl", "12i", 0.0161, 0.3599, 0.1315]], "relaxed_in": "r²SCAN+U (U = 1 eV on Pu)", "starting_structure": "a calculated one from the Alexandria database"}, "ground_state": {"method": "r²SCAN+U", "program": "dft", "energy_above_hull_meV_per_atom": 35, "magnetic_order": "ferromagnetic", "kind_of_order_is_decided_in_this_method": false}, "notes_on_the_results": {"notes": ["The fit is too poor for any of the figures below to be given as a value. Such a misfit comes from couplings of more than two spins, from orbitals that are filled differently in different orders, or from longer couplings than could be fitted.", "They are fitted to E = −Σ J e·e over pairs of unit vectors, so a positive J favours parallel spins. There are 2 couplings, out to 7.4 Å, which take in those of longer bonds. Of the couplings, 1 is too small to tell from none, and taken as none. The fit misses the energies by 0.04 meV per spin, where those energies span 0.15 meV per spin. The spins are Pu 5.0 μB, by the orders' net moments. Spin–orbit coupling is left out, and the functional describes the f moments of Pu badly, so what follows may be far from the truth.", "The chief couplings in meV, each with the first atom's number of such neighbours: Pu–Pu +0.02 (6 at 7.39 Å).", "All of one atom's couplings add up to: Pu +0.13 meV.", "In the model this order is stable against every small turn, so no spiral, canting or other order lies lower.", "In a classical Monte Carlo (UppASD) it orders at 0.37 K, against 0.51 K in mean field. The Curie–Weiss temperature is +0.51 K for these classical spins.", "Magnons, by UppASD's linear spin-wave theory without anisotropy: their band is 0.10 meV wide, and the stiffness D of ħω = Dq² is 0.35 meV Å², the geometric mean of three principal values that run from 0.20 to 1.0. That is an exchange stiffness A of 0.00 pJ/m.", "The remaining notes are on the crystal's structure and ground state.", "The ground state's moments on plutonium are the spins alone, without the orbital moments that spin–orbit coupling brings. The real moments on plutonium, and their order, may be quite different, or they may vanish.", "The magnetic order is undecided, since the lowest states are too close to rank with confidence.", "An order of the f orbitals strains the crystal by up to 0.5% and shifts atoms by up to 0.01 Å, which is averaged out in the structure that is given."]}, "run_times": {"this_property": ["r²SCAN+U single point, 2 runs (18 atoms, 32 k-points, spin-polarised): 2.8 to 3.7 min each on 4 vCPUs (Intel Xeon).", "r²SCAN+U single point, 7 runs (36 atoms, spin-polarised): from 63 s (12 k-points) to 2.2 min (16 k-points) on 16 vCPUs (Intel Xeon), summing to 11 min.", "UppASD, classical Heisenberg Monte Carlo temperature scan with the model's ground state and spin waves (2 spins and 6 couplings per cell, supercells of some thousands of spins): 15 s on 16 vCPUs (Intel Xeon).", "Together these used 3.3 vCPU-hours."]}}